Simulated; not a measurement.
{"subject": "Diffusion of one Mo adatom on monolayer MoTe₂", "series": ["Adatoms on monolayer MoTe₂, in which the adatom changes", "Mo adatoms on free-standing monolayers, in which the monolayer changes"], "substrate": "The cell has Mo₁₆Te₃₂ and one adatom, in 14.16 × 14.16 Å at 60°, and is 19.1 Å high. The sheet is free-standing, with no atom held, and its unstrained r²SCAN+rVV10 lattice constant is 3.540 Å. The clean slab was relaxed in each semilocal method, also from one random shake, which found nothing lower by over 0.02 eV.", "method": {"r²SCAN+rVV10": "Plane-wave PAW in the DFT code, with a cutoff of 450 eV (the middle of a smooth one), 2 × 2 k-points centred on Γ, Gaussian smearing of 0.01 eV extrapolated to zero, and a dipole correction. Spin is collinear, with a free moment. Each site and saddle is converged to 0.03 eV/Å on DFT's own forces, and each saddle's DFT curvature along its path is negative or nearly zero, unless a doubt says otherwise. Forces had an SCF tolerance of 1e-6 eV an atom, which is looser than the default. Each energy had the default, and the program's search for lower electronic states.", "rev-vdW-DF2": "Converged in the same way at its own lattice constant (-0.0%), with a cutoff of 420 eV. r²SCAN+rVV10's points didn't give its barriers, so it had a search of its own, from those paths.", "PBEsol": "Converged in the same way at its own lattice constant (-1.4%), with a cutoff of 420 eV. r²SCAN+rVV10's points didn't give its barriers, so it had a search of its own, from those paths.", "HSE06+D3(BJ)": "Single points on r²SCAN+rVV10's structures, at 420 eV, with the search for lower electronic states. D3 has its published weights, under which its coefficients can jump along a path, so the barriers are HSE06's without it. Only each route's highest saddle was repeated.", "search": "The learned potential PET-MAD-S v1.6.0 and then PET-OMat-S v1.0.0, corrected to this case's 35 r²SCAN+rVV10 points, proposed the structures. From 8 unlike places it found 2 sites and traced 2 paths between sites. Exchange with the surface's atoms isn't covered. Every energy here is DFT's, but which sites a saddle joins, and the stability of each point in other directions, rest on that corrected potential.", "left_out": "The energies have no zero-point or thermal part, and no spin–orbit coupling. The cell is neutral, and the surface has no defects but those named."}, "known_errors": ["Against 87 measured barriers on flat faces, mostly of metals, r²SCAN+rVV10's median error is 26% (0.08 eV), more often too high than too low, which misses our mark of 20%. Between cases that share an adatom or a substrate and differ by over 0.1 eV, it has the right order in 169 of 186 pairs, with a mean error of 47% of the mean difference. The measurements have errors too, and those of different laboratories sometimes differ severalfold. Only 9 of them aren't on metals (Ge(001), Si(001), TiO2(110), graphene), and there the median error is 31% (0.09 eV), or 26% in PBEsol.", "Against 26 measured adsorption energies of metal atoms, nearly all on metals, r²SCAN+rVV10's median error is 26% (0.53 eV; always guessing the measured median gives 15%), and it binds too strongly in 21. That misses our mark of 10%.", "A harder search from other starts, begun on another potential, was made for 10 random cases of this sort. It changed 1 of 8 barriers by over 0.03 eV (+0.03 eV), and 1 more had a value in only one of the searches. Rearranged structures are only met by chance, and it met one over 0.1 eV below the usual search's lowest in none of those cases. In one its lowest site was 0.4 eV (15%) higher.", "In 5 random cases on sheets, a wider cell changed barriers by a mean of 0.01 eV (2% of their mean size) and at most 0.02 eV, and adsorption energies by a mean of 0.03 eV (1% of their mean size) and at most 0.08 eV. In 1 case the larger cell gave no barrier."], "meanings": "An adsorption energy is from the clean slab and the free atom, and is negative where the atom binds. A barrier for hopping is the highest saddle on the lowest route that was found from the adatom's lowest site to a copy of it, less that site's energy. A structure counts as rearranged, and not as a site, if an atom of the slab has left its place, or if the adatom lies over 2 Å below where it would touch the slab from above (by covalent radii).", "doubts": ["Some of these results are doubtful; see the notes after them."], "energies_eV": {"barrier for hopping, in the easiest direction": {"r²SCAN+rVV10": 0.184, "rev-vdW-DF2": 0.274, "PBEsol": 0.466, "HSE06": 0.159}, "adsorption energy": {"r²SCAN+rVV10": -1.039, "rev-vdW-DF2": -1.22, "PBEsol": -1.484, "HSE06+D3(BJ)": -1.404}, "adsorption energy in the rearranged structure": {"r²SCAN+rVV10": -3.242}}, "agreement_between_methods": ["The barrier for hopping spans 0.307 eV among these 4 methods, or 113% of their mean size.", "The adsorption energy spans 0.445 eV among these 4 methods, or 35% of their mean size.", "They agree on the sign of each energy that more than one of them gives."], "rates_per_second": {"about": "At 25, 100, 250 and 400 °C, for crossing one copy of that saddle from the site that its barrier counts from, by transition-state theory with no tunnelling or recrossing. Every method takes r²SCAN+rVV10's prefactors, which treat the adatom alone, on a held slab, as a quantum harmonic oscillator. The prefactors haven't been checked against measurements, and an error of 0.1 eV in a barrier changes a rate 49-fold at 25 °C and 5.6-fold at 400 °C.", "hopping, in the easiest direction": {"prefactor": "2.8e12, 2.8e12, 2.8e12, 2.8e12 (from vibrations of 2.4, 2.4 and 2.5 THz at the site, and 2.1 and 2.5 THz across the saddle)", "note": "The barrier is under 3 kT from 400 °C in HSE06. The motion is then no longer by separate hops, and the rate is only a scale.", "r²SCAN+rVV10": "2.2e9, 9.1e9, 4.7e10, 1.2e11", "rev-vdW-DF2": "6.5e7, 5.5e8, 6.4e9, 2.5e10", "PBEsol": "3.7e4, 1.4e6, 9.0e7, 9.0e8", "HSE06": "5.7e9, 2.0e10, 8.1e10, 1.8e11", "fastest_over_slowest": "1.5e5, 1.4e4, 9.1e2, 2.0e2"}}, "routes_in_r²SCAN+rVV10": {"barrier for hopping, in the easiest direction": "Routes of this height span the whole plane. On the corrected potential one of them has 2 moves, of 2.1 and 2.1 Å, and advances by (1.8, -3.1) Å."}, "sites_and_saddles_in_r²SCAN+rVV10": {"lowest site": {"place": "the site above Mo", "nearest_neighbours_A": "3 Te at 2.86", "height_over_the_clean_slab's_outermost_atom_A": 1.96, "most_displaced_atom_of_the_slab": "Te, by 0.07 Å", "adatom's_Bader_charge_e": 0.36, "adatom's_Hirshfeld_moment_muB": 4.61, "cell's_moment_muB": 6.0, "highest_filled_and_lowest_empty_level_at_the_sampled_k_points_from_the_vacuum_eV": {"r²SCAN+rVV10": [-4.18, -3.75], "HSE06+D3(BJ)": [-4.04, -3.42]}, "atoms_around_the_adatom_A": "Mo 0.00 0.00 0.00; Te 0.00 -2.11 -1.93; Te -1.82 1.06 -1.93; Te 1.83 1.06 -1.93; Mo 0.00 0.00 -3.70; Te -3.55 -2.05 -1.95; Te 3.56 -2.05 -1.95; Te 0.00 4.11 -1.94"}, "saddle of the hop": {"energy_over_the_lowest_site_eV": 0.184, "place": "0.9 Å from a hexagon's centre", "nearest_neighbours_A": "2 Te at 2.92", "height_over_the_clean_slab's_outermost_atom_A": 2.3, "most_displaced_atom_of_the_slab": "Mo, by 0.04 Å", "adatom's_Bader_charge_e": 0.29, "adatom's_Hirshfeld_moment_muB": 5.0, "cell's_moment_muB": 6.0, "highest_filled_and_lowest_empty_level_at_the_sampled_k_points_from_the_vacuum_eV": {"r²SCAN+rVV10": [-4.21, -3.7], "HSE06+D3(BJ)": [-4.09, -3.42]}, "adatom's_rough_share_of_the_motion_along_the_path": 0.97, "atoms_around_the_adatom_A": "Mo 0.00 0.00 0.00; Te -0.84 1.60 -2.30; Te 0.96 -1.53 -2.30; Te -2.59 -1.50 -2.28; Te 2.72 1.57 -2.27; Mo 0.95 0.55 -4.07"}, "other site 1": {"energy_over_the_lowest_site_eV": 0.089, "place": "a hexagon's centre", "nearest_neighbours_A": "3 Te at 2.98", "height_over_the_clean_slab's_outermost_atom_A": 2.18, "most_displaced_atom_of_the_slab": "Mo, by 0.03 Å", "adatom's_Bader_charge_e": 0.32, "adatom's_Hirshfeld_moment_muB": 4.86, "cell's_moment_muB": 6.0, "highest_filled_and_lowest_empty_level_at_the_sampled_k_points_from_the_vacuum_eV": {"r²SCAN+rVV10": [-4.22, -3.66]}, "atoms_around_the_adatom_A": "Mo 0.00 0.00 0.00; Te 0.00 2.06 -2.16; Te 1.78 -1.03 -2.16; Te -1.79 -1.03 -2.16; Mo 1.77 1.02 -3.95; Mo -1.77 1.02 -3.95; Mo 0.00 -2.05 -3.95"}, "rearranged structure": {"energy_over_the_lowest_site_eV": -2.203, "place": "beneath the surface", "nearest_neighbours_A": "1 Mo at 2.49, 2 Mo at 2.53, 4 Te at 2.71, 2 Te at 2.76", "height_over_the_clean_slab's_outermost_atom_A": -1.79, "most_displaced_atom_of_the_slab": "Mo, by 0.52 Å", "adatom's_Bader_charge_e": 0.5, "adatom's_Hirshfeld_moment_muB": 0.26, "cell's_moment_muB": 2.0, "highest_filled_and_lowest_empty_level_at_the_sampled_k_points_from_the_vacuum_eV": {"r²SCAN+rVV10": [-4.15, -4.01]}, "atoms_around_the_adatom_A": "Mo 0.00 0.00 0.00; Mo -2.15 1.24 0.00; Mo 2.21 1.23 0.00; Mo 0.03 -2.53 0.00; Te -1.73 -1.13 1.76; Te 0.11 2.06 -1.76; Te 0.11 2.06 1.76; Te -1.73 -1.13 -1.76; Te 1.85 -1.07 1.75; Te 1.85 -1.07 -1.75; Mo 0.06 4.14 0.00; Mo -3.55 -2.12 0.00"}}, "in_the_other_searches": {"rev-vdW-DF2": {"lowest site": {"place": "the site above Mo", "nearest_neighbours_A": "2 Te at 2.60, 1 Te at 2.61, 1 Mo at 3.09", "size_of_the_adatom's_moment_muB": 2.7}, "saddle of the easiest hop": {"place": "0.9 Å from a hexagon's centre", "nearest_neighbours_A": "2 Te at 2.88", "size_of_the_adatom's_moment_muB": 4.82}}, "PBEsol": {"lowest site": {"place": "the site above Mo", "nearest_neighbours_A": "2 Te at 2.57, 1 Te at 2.58, 1 Mo at 3.09", "size_of_the_adatom's_moment_muB": 2.6}, "saddle of the easiest hop": {"place": "0.9 Å from a hexagon's centre", "nearest_neighbours_A": "2 Te at 2.81", "size_of_the_adatom's_moment_muB": 4.71}}}, "clean_surface": {"band_edges_on_a_Γ_centred_3x3_mesh_from_the_vacuum_eV": {"r²SCAN+rVV10": [-5.07, -3.9], "HSE06+D3(BJ)": [-5.21, -3.7]}, "the_same_at_the_k_points_of_the_adatom's_runs,_which_can_miss_the_edges": {"r²SCAN+rVV10": [-5.17, -3.78], "HSE06+D3(BJ)": [-5.31, -3.57]}}, "free_atom": {"moment_muB": {"r²SCAN+rVV10": 6.0, "rev-vdW-DF2": 6.0, "PBEsol": 6.0, "HSE06+D3(BJ)": 6.0}}, "notes_on_the_results": {"doubts": ["The search met a structure in which the atom has gone beneath the surface, or displaced or reacted with its atoms, and which is 2.20 eV lower in r²SCAN+rVV10, 2.73 eV lower in rev-vdW-DF2 and 2.63 eV lower in PBEsol. So any barriers are those of a metastable adatom, and the barrier to that structure, which wasn't calculated, may be lower.", "In rev-vdW-DF2 and PBEsol the spin differs between a site and its saddle. The barrier assumes that it changes freely, and a crossing of the two states elsewhere on the path could lie higher.", "The methods give the adatom unlike spins at its lowest site, with 4.6 μB in r²SCAN+rVV10, 2.7 μB in rev-vdW-DF2, 2.6 μB in PBEsol and 4.6 μB in HSE06+D3(BJ)."]}, "run_times": ["r²SCAN+rVV10 scan of a sheet's lattice constant in the DFT code (3 atoms): 17 s on 8 vCPUs (AMD EPYC).", "r²SCAN+rVV10 relaxation of a clean slab (48 atoms): 219 s on 16 vCPUs (AMD EPYC).", "search for sites and paths on the learned potential PET-MAD-S v1.6.0 (49 atoms): 81 s on 8 vCPUs (AMD EPYC).", "r²SCAN+rVV10 single points that steer the search in the DFT code, 7 runs (49 atoms): 110 to 1,230 s each on 16 vCPUs (AMD EPYC, Intel Xeon, Intel Xeon 6975P-C).", "search for sites and paths on the learned potential PET-OMat-S v1.0.0, corrected to the DFT points so far, 11 runs (49 atoms): 79 to 200 s each on 8 vCPUs (AMD EPYC).", "r²SCAN+rVV10 points that settle a minimum, and its search for lower states, in the DFT code, 3 runs (49 atoms): 444 to 1,904 s each on 16 vCPUs (AMD EPYC, AMD EPYC 9755, Intel Xeon).", "r²SCAN+rVV10 points that settle a saddle, and its search for lower states, in the DFT code (49 atoms): 715 s on 16 vCPUs (AMD EPYC 9755).", "r²SCAN+rVV10 single point of a clean slab, with the search for lower states, in the DFT code (48 atoms): 441 s on 16 vCPUs (Intel Xeon).", "r²SCAN+rVV10 states of a free atom in the DFT code (1 atoms): 25 s on 8 vCPUs (AMD EPYC).", "r²SCAN+rVV10 single point of a clean slab, for its band edges, in the DFT code (48 atoms): 10 s on 32 vCPUs (Intel Xeon).", "r²SCAN+rVV10 single points for the adatom's vibrations in the DFT code, 2 runs (49 atoms): 352 to 454 s each on 16 vCPUs (AMD EPYC 9755, Intel Xeon).", "rev-vdW-DF2 scan of a sheet's lattice constant in the DFT code (3 atoms): 22 s on 8 vCPUs (AMD EPYC).", "rev-vdW-DF2 relaxation of a clean slab, 2 runs (48 atoms): 20 to 241 s each on 16 vCPUs (Intel Xeon 6975P-C, Intel Xeon Platinum 8488C).", "rev-vdW-DF2 single point of a clean slab, with the search for lower states, in the DFT code (48 atoms): 79 s on 16 vCPUs (AMD EPYC).", "rev-vdW-DF2 states of a free atom in the DFT code (1 atoms): 18 s on 8 vCPUs (AMD EPYC).", "rev-vdW-DF2 points that settle a minimum, and its search for lower states, in the DFT code, 4 runs (49 atoms): 310 to 1,285 s each on 16 vCPUs (AMD EPYC, AMD EPYC 9755, Intel Xeon).", "rev-vdW-DF2 points that settle a saddle, and its search for lower states, in the DFT code (49 atoms): 226 s on 16 vCPUs (AMD EPYC).", "rev-vdW-DF2 single points that steer the search in the DFT code, 3 runs (49 atoms): 90 to 305 s each on 16 vCPUs (AMD EPYC, Intel Xeon).", "PBEsol scan of a sheet's lattice constant in the DFT code (3 atoms): 17 s on 8 vCPUs (AMD EPYC).", "PBEsol relaxation of a clean slab, 2 runs (48 atoms): 15 to 191 s each on 16 vCPUs (AMD EPYC, Intel Xeon).", "PBEsol single point of a clean slab, with the search for lower states, in the DFT code (48 atoms): 82 s on 16 vCPUs (Intel Xeon).", "PBEsol states of a free atom in the DFT code (1 atoms): 10 s on 8 vCPUs (AMD EPYC).", "PBEsol points that settle a minimum, and its search for lower states, in the DFT code, 3 runs (49 atoms): 319 to 513 s each on 16 vCPUs (Intel Xeon, Intel Xeon 6975P-C).", "PBEsol points that settle a saddle, and its search for lower states, in the DFT code (49 atoms): 315 s on 16 vCPUs (AMD EPYC).", "PBEsol single points that steer the search in the DFT code, 2 runs (49 atoms): 174 to 568 s each on 16 vCPUs (Intel Xeon).", "HSE06+D3(BJ) single point of a clean slab, with the search for lower states, in the DFT code (48 atoms): 46 s on one H100.", "HSE06+D3(BJ) states of a free atom in the DFT code (1 atoms): 21 s on 8 vCPUs (AMD EPYC).", "HSE06+D3(BJ) single point of a clean slab, for its band edges, in the DFT code (48 atoms): 9 s on one H100.", "HSE06+D3(BJ) single points, with the search for lower states, in the DFT code (49 atoms): 213 s on one H100."]}